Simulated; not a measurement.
{"material": "amorphous SiO₂/largely crystalline HfO₂ with an oxide layer of 75% Mg and 25% Ba", "family": "dipole layers between amorphous silica and largely crystalline hafnia", "design": {"dopant": "Mg", "codopant": "Ba", "share": 25}, "added_cations_1e14_per_cm2": {"Ba": 1.81, "Mg": 5.44}, "method": "Learned potentials made this structure. NEP89 quenched the two films, and PET-MAD relaxed them, and then, with every mass set to 25 u, melted the middle of the stack at 5000 K, held it at 3200 K for 4.5 ps, cooled it to 1400 K in 9 ps and then to 100 K, and relaxed it. r²SCAN at 500 eV (PAW, Γ point, dipole correction) then relaxed it for up to 12 steps, towards 0.12 eV/Å. Atoms tagged 0 stayed where the potentials put them, and those tagged 2 moved as one body. The undoped stacks' and crystalline oxides' values were calculated beforehand in the DFT code, with the same PAW files. A threshold shift is the vacuum step of a blank, which is the same stack with a layer of HfO₂, less this stack's.", "check_against_measurements": "This method missed its check: for six elements, differences between mean shifts were 0.32 V off, where 0.25 was allowed and predicting no change gives 0.44. That supports a large change's direction, and not its size. The other quantities are unchecked. No measured shift was compared for Ba.", "limits": "There is no silicon channel, gate metal or fixed charge, and the layer was put at the interface by hand. The potentials have no explicit long-range electrostatics. PET-MAD's energies favour large dipoles more than r²SCAN's do, so it probably exaggerates differences between layers. The slab's free faces can set its gap. The melt's height is fixed by an assumed volume for each oxide, which the added thickness mostly repeats.", "note": "This is one small glass. Its step scatters from glass to glass by 0.6 to 1.2 V, depending on the layer, so only the mean of many is a prediction. A state's shares are as the DFT code divides it among the atoms, and another division would give other shares.", "zero_of_the_shifts": "The blank only adds HfO₂ to HfO₂, which should shift nothing, yet its vacuum step lies 0.26 ± 0.05 V from that of the stack with no layer, for an unknown cause. So the zero of these shifts is unsure by about that much, and those from the blank were mostly more negative than the measured ones.", "threshold_shift_of_all_cells_V": {"mean": -0.705, "standard_error": 0.079, "cells": 128, "mean_from_the_stack_with_no_layer": -0.441}, "r2SCAN": {"vacuum_step_hafnia_less_silica_eV": -0.889, "slab_gap_eV": 3.735, "highest_filled_state_shares": {"O": 0.94, "Si": 0.0, "Hf": 0.01, "Mg": 0.05, "Ba": 0.0}, "lowest_empty_state_shares": {"O": 0.43, "Si": 0.02, "Hf": 0.53, "Mg": 0.02, "Ba": 0.0}, "threshold_shift_V": -0.681, "largest_force_left_eV_per_angstrom": 0.098, "dopants": {"Ba": {"effective_coordination_number": 6.07, "oxygen_bond_angstrom": 2.743, "share_of_its_oxygens_on_Si": 0.38, "share_of_its_oxygens_on_Hf": 0.77}, "Mg": {"effective_coordination_number": 3.75, "oxygen_bond_angstrom": 1.99, "share_of_its_oxygens_on_Si": 0.78, "share_of_its_oxygens_on_Hf": 0.33}}, "Si_O_Si_bridges": 41, "oxygens_on_one_Si": 14, "O_O_bonds": 0}, "structure_from_the_learned_potentials": {"cell_angstrom": [10.5, 10.5, 28.0], "elements": "O Si Si O O Si Si O O Si O O O O O O Si Si O O O O O Si O O O O O Si O O Si Si Si O O O O O Si O Si O O Si O Si O O O O O O Si Si Si O Si O Si O O O O O Si Si Si O O O O O O O Hf O O Hf Hf O Hf O Hf O O Hf O O O Hf O O Hf O Hf O O Hf O O O O Hf O O O Hf Hf O O O Hf O Hf O Hf O O O Hf O Hf O Hf O O O Hf O O Hf O O Hf O Hf O O O Hf O O O Mg Ba O Ba O Mg O Mg O O O Mg O Mg Mg", "tags": "0111011010010010000011001111000001011000110100110100011000110100110110001221211212112121121222211112112222122112222121112112211212111221221121221111111111111111", "positions_angstrom": [[3.617, 1.126, 7.144], [9.578, 1.822, 11.848], [6.97, 0.62, 11.278], [7.484, 0.53, 9.727], [2.63, 7.328, 5.318], [10.101, 4.995, 11.817], [4.574, 2.275, 10.676], [6.095, 4.151, 5.555], [10.438, 5.765, 13.164], [1.507, 3.139, 5.941], [9.418, 0.23, 5.772], [4.044, 6.955, 12.831], [2.141, 4.634, 5.702], [0.182, 6.115, 5.764], [5.958, 2.817, 9.912], [10.441, 2.784, 5.608], [6.279, 2.517, 5.745], [1.749, 6.162, 6.094], [7.219, 9.412, 6.623], [8.988, 1.961, 7.695], [3.278, 9.674, 12.877], [5.381, 1.019, 11.471], [2.459, 2.173, 5.044], [8.832, 9.543, 6.724], [9.89, 3.424, 11.968], [1.688, 8.198, 9.562], [9.93, 7.898, 10.592], [0.985, 10.135, 11.172], [9.32, 8.074, 6.328], [2.61, 7.685, 8.413], [4.846, 8.746, 6.085], [6.202, 2.205, 7.344], [6.778, 5.261, 6.545], [7.254, 9.117, 13.637], [9.443, 6.507, 6.7], [9.793, 1.456, 10.233], [4.216, 8.54, 10.692], [1.699, 2.822, 7.536], [9.465, 6.393, 8.331], [7.808, 2.2, 5.293], [0.908, 8.622, 10.889], [5.897, 6.543, 10.695], [3.26, 8.761, 5.861], [0.54, 5.419, 10.488], [5.09, 1.649, 5.028], [9.194, 1.832, 6.07], [3.355, 1.639, 9.695], [3.439, 8.248, 12.106], [9.324, 9.931, 8.223], [8.758, 5.722, 10.971], [3.969, 6.852, 8.727], [2.619, 8.9, 7.339], [6.53, 4.688, 8.045], [7.961, 1.628, 12.103], [4.167, 2.895, 14.356], [3.077, 2.262, 8.172], [6.088, 8.315, 6.991], [6.265, 6.781, 6.5], [9.878, 6.404, 9.882], [3.972, 3.516, 11.416], [3.602, 1.123, 5.514], [4.759, 4.3, 13.848], [8.343, 5.433, 6.201], [1.749, 6.509, 7.701], [7.224, 9.649, 12.024], [7.686, 7.562, 13.392], [5.746, 3.326, 8.422], [8.922, 0.873, 8.973], [5.082, 7.529, 9.724], [5.972, 8.356, 8.624], [3.092, 10.142, 5.011], [4.138, 3.494, 8.272], [3.292, 3.1, 15.707], [0.272, 7.915, 20.966], [0.321, 9.666, 22.92], [0.108, 8.334, 14.381], [1.687, 9.665, 21.445], [1.844, 0.978, 17.459], [6.726, 2.675, 19.387], [6.936, 2.658, 21.464], [10.499, 7.939, 18.836], [5.524, 0.913, 20.975], [5.497, 4.25, 18.812], [4.397, 2.39, 18.412], [9.527, 4.409, 22.556], [9.547, 2.653, 18.378], [8.379, 9.662, 22.986], [0.129, 0.949, 18.62], [1.471, 2.724, 19.338], [8.047, 4.408, 21.177], [5.416, 1.848, 14.73], [6.935, 6.159, 21.464], [3.122, 9.663, 22.98], [8.381, 6.162, 22.986], [1.686, 2.664, 21.443], [9.725, 0.384, 16.658], [2.705, 9.532, 17.626], [9.412, 9.803, 18.952], [6.631, 7.963, 17.183], [6.939, 9.66, 21.459], [3.847, 7.585, 17.769], [6.811, 9.617, 19.306], [5.565, 2.658, 22.936], [5.52, 4.408, 20.977], [1.685, 6.165, 21.445], [2.802, 7.915, 21.161], [1.188, 4.411, 17.273], [8.05, 7.91, 21.172], [9.526, 7.911, 22.555], [2.344, 6.2, 17.318], [6.382, 6.206, 19.261], [5.521, 7.904, 20.977], [8.38, 2.658, 22.989], [9.528, 0.912, 22.554], [5.566, 6.157, 22.936], [4.392, 0.12, 14.327], [0.27, 4.414, 20.964], [5.742, 0.937, 18.838], [3.707, 4.806, 18.038], [2.526, 6.362, 15.403], [0.323, 2.664, 22.921], [2.665, 2.92, 17.537], [6.576, 4.591, 17.219], [4.269, 4.412, 22.558], [5.565, 9.661, 22.927], [0.023, 4.302, 18.904], [1.334, 6.226, 19.281], [2.804, 0.912, 21.159], [9.162, 7.909, 17.263], [4.269, 7.911, 22.558], [9.286, 5.905, 18.801], [8.123, 9.89, 14.746], [8.194, 9.715, 17.298], [2.8, 4.417, 21.162], [0.322, 6.162, 22.922], [5.469, 8.083, 18.842], [0.275, 0.918, 20.964], [4.27, 0.911, 22.556], [4.322, 9.91, 18.754], [1.42, 9.618, 19.311], [8.052, 0.911, 21.169], [7.864, 6.265, 17.411], [3.123, 2.664, 22.972], [3.123, 6.165, 22.977], [3.474, 9.936, 15.846], [7.546, 7.201, 11.506], [7.794, 2.704, 15.83], [1.32, 8.029, 17.325], [5.118, 6.583, 15.166], [3.25, 1.75, 13.513], [10.066, 10.14, 14.676], [1.832, 7.769, 11.994], [9.272, 6.908, 14.418], [8.39, 5.693, 15.649], [5.722, 9.152, 14.136], [6.809, 0.71, 17.192], [1.867, 0.688, 12.484], [10.422, 1.114, 13.049], [4.57, 5.179, 12.092], [1.441, 7.028, 13.901]]}, "structure_after_r2SCAN": {"cell_angstrom": [10.5, 10.5, 28.0], "elements": "O Si Si O O Si Si O O Si O O O O O O Si Si O O O O O Si O O O O O Si O O Si Si Si O O O O O Si O Si O O Si O Si O O O O O O Si Si Si O Si O Si O O O O O Si Si Si O O O O O O O Hf O O Hf Hf O Hf O Hf O O Hf O O O Hf O O Hf O Hf O O Hf O O O O Hf O O O Hf Hf O O O Hf O Hf O Hf O O O Hf O Hf O Hf O O O Hf O O Hf O O Hf O Hf O O O Hf O O O Mg Ba O Ba O Mg O Mg O O O Mg O Mg Mg", "tags": "0111011010010010000011001111000001011000110100110100011000110100110110001221211212112121121222211112112222122112222121112112211212111221221121221111111111111111", "positions_angstrom": [[3.617, 1.126, 7.144], [9.417, 1.911, 11.803], [6.87, 0.623, 11.215], [7.435, 0.497, 9.686], [2.63, 7.328, 5.318], [9.9, 5.076, 11.834], [4.533, 2.33, 10.658], [6.095, 4.151, 5.555], [10.177, 5.88, 13.167], [1.507, 3.139, 5.941], [9.418, 0.23, 5.772], [3.933, 7.095, 12.655], [2.141, 4.634, 5.702], [0.182, 6.115, 5.764], [5.959, 2.782, 9.898], [10.441, 2.784, 5.608], [6.279, 2.517, 5.745], [1.749, 6.162, 6.094], [7.219, 9.412, 6.623], [8.988, 1.961, 7.695], [3.113, 9.839, 12.667], [5.294, 1.044, 11.462], [2.459, 2.173, 5.044], [8.832, 9.543, 6.724], [9.641, 3.516, 11.995], [1.572, 8.167, 9.482], [9.801, 7.966, 10.536], [0.83, 10.243, 10.934], [9.32, 8.074, 6.328], [2.61, 7.685, 8.413], [4.846, 8.746, 6.085], [6.202, 2.205, 7.344], [6.778, 5.261, 6.545], [6.998, 9.169, 13.579], [9.443, 6.507, 6.7], [9.667, 1.583, 10.202], [4.11, 8.65, 10.555], [1.699, 2.822, 7.536], [9.465, 6.393, 8.331], [7.808, 2.2, 5.293], [0.777, 8.713, 10.753], [5.851, 6.643, 10.711], [3.26, 8.761, 5.861], [0.416, 5.465, 10.555], [5.09, 1.649, 5.028], [9.194, 1.832, 6.07], [3.316, 1.658, 9.7], [3.308, 8.386, 11.972], [9.324, 9.931, 8.223], [8.614, 5.812, 10.934], [3.969, 6.852, 8.727], [2.619, 8.9, 7.339], [6.53, 4.688, 8.045], [7.824, 1.632, 12.07], [3.901, 3.098, 14.128], [3.077, 2.262, 8.172], [6.088, 8.315, 6.991], [6.265, 6.781, 6.5], [9.79, 6.445, 9.888], [3.98, 3.655, 11.269], [3.602, 1.123, 5.514], [4.582, 4.488, 13.694], [8.343, 5.433, 6.201], [1.749, 6.509, 7.701], [7.102, 9.633, 11.943], [7.419, 7.608, 13.416], [5.746, 3.326, 8.422], [8.878, 0.876, 8.956], [5.041, 7.592, 9.713], [5.972, 8.356, 8.624], [3.092, 10.142, 5.011], [4.138, 3.494, 8.272], [2.879, 3.353, 15.36], [-0.17, 8.266, 20.652], [-0.122, 10.017, 22.607], [-0.206, 8.534, 14.15], [1.244, 10.016, 21.132], [1.444, 1.302, 17.155], [6.301, 3.02, 19.064], [6.493, 3.009, 21.151], [10.089, 8.28, 18.536], [5.082, 1.264, 20.662], [5.059, 4.575, 18.51], [3.995, 2.715, 18.045], [9.085, 4.76, 22.243], [9.124, 3.001, 18.066], [7.937, 10.013, 22.672], [-0.285, 1.27, 18.305], [1.048, 3.077, 19.015], [7.604, 4.759, 20.864], [5.116, 2.067, 14.597], [6.493, 6.51, 21.15], [2.68, 10.014, 22.667], [7.939, 6.513, 22.672], [1.244, 3.015, 21.13], [9.353, 0.718, 16.401], [2.306, 9.863, 17.332], [8.999, 10.113, 18.645], [6.249, 8.267, 16.905], [6.496, 10.011, 21.146], [3.437, 7.914, 17.514], [6.399, 9.957, 19.0], [5.123, 3.009, 22.623], [5.077, 4.758, 20.664], [1.243, 6.516, 21.132], [2.359, 8.266, 20.848], [0.784, 4.752, 16.955], [7.608, 8.261, 20.859], [9.083, 8.262, 22.242], [1.941, 6.53, 17.065], [5.981, 6.536, 18.973], [5.079, 8.255, 20.664], [7.938, 3.009, 22.676], [9.085, 1.262, 22.241], [5.124, 6.507, 22.623], [4.187, 0.334, 14.113], [-0.172, 4.764, 20.651], [5.338, 1.277, 18.517], [3.286, 5.123, 17.732], [2.213, 6.635, 15.162], [-0.12, 3.015, 22.608], [2.25, 3.241, 17.195], [6.102, 4.975, 16.91], [3.826, 4.763, 22.245], [5.122, 10.011, 22.613], [-0.38, 4.636, 18.588], [0.924, 6.562, 18.98], [2.361, 1.263, 20.846], [8.773, 8.194, 16.946], [3.826, 8.262, 22.245], [8.88, 6.269, 18.626], [7.845, 9.998, 14.663], [7.78, 10.01, 16.984], [2.357, 4.768, 20.848], [-0.121, 6.513, 22.609], [5.068, 8.431, 18.544], [-0.168, 1.269, 20.65], [3.828, 1.262, 22.243], [3.926, 10.251, 18.439], [1.002, 9.973, 19.0], [7.61, 1.262, 20.856], [7.487, 6.562, 17.23], [2.681, 3.014, 22.659], [2.68, 6.516, 22.664], [3.105, 10.241, 15.558], [7.499, 7.396, 11.485], [7.549, 3.079, 15.674], [0.918, 8.365, 17.026], [4.751, 6.737, 15.046], [3.071, 1.938, 13.209], [9.806, 10.343, 14.521], [1.692, 7.916, 11.894], [9.048, 7.065, 14.452], [8.276, 5.754, 15.659], [5.458, 9.304, 13.997], [6.435, 1.025, 16.9], [1.701, 0.794, 12.269], [10.302, 1.18, 12.94], [4.556, 5.342, 11.931], [1.126, 7.242, 13.705]]}, "run_times": ["melt and quench of 2 cells with the learned potential PET-MAD, 64 runs (160 atoms): 1,922 to 4,741 s each on 4 vCPUs (AMD EPYC, Intel Xeon).", "r²SCAN relaxation, 128 runs (160 atoms): 96 to 1,049 s each on 16 vCPUs (AMD EPYC, Intel Xeon).", "HSE06 single point, 4 runs (160 atoms): 416 to 700 s each on 16 vCPUs (AMD EPYC, Intel Xeon)."]}